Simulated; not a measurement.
{"formula": "MgSnAs2", "space_group": "I-42d", "property": "point defect", "of": {"defect": "Al on Mg's site"}, "method": {"name": "r²SCAN+rVV10 supercell at one k-point, searched from several starting structures in PBEsol, corrected for its size, and set against HSE06's band edges", "program": "VASP 6.6.1, with our DFT code for the band edges and the permittivity, and pydefect 0.10.1 for the correction", "known_error": "Twenty donors' levels were 0.15 eV from measured ones on average, but the seven deeper than 0.1 eV were 0.4 off and the worst 1.4; formation energies were 0.5 eV off for Schottky and Frenkel pairs, nearly all in halides, and a like calculation of neutral oxygen vacancies was 0.8 eV off."}, "notes": ["Charges from +1 to −1 were calculated, in a supercell of 48 atoms whose images lie 11.3 Å apart. There, at one mean-value k-point, away from Γ, VASP relaxed eight defect structures with PBEsol, and then, with r²SCAN+rVV10, the best at each charge that the defect held. A relaxation stops, often at its first step in the second functional, once it is predicted to gain under 4 meV more in the first or 8 meV in the second, and that gain is counted. One that runs out of steps may have up to 50 meV left. The size correction (after Kumagai and Oba) uses a static permittivity of 11.7 to 12.5 by axis.", "Only the nearest neighbours are listed, so longer bonds may be left out."], "caution": "Some of these results are doubtful; see the notes after them.", "values": {"host_band_gap_eV": 1.3, "stable_charges": [1, 0], "transition_levels": [{"charges": "+1/0", "above_valence_band_eV": 1.28, "below_conduction_band_eV": 0.01, "kind": "shallow donor"}], "formation_energy_with_fermi_level_at_valence_band_top_eV": {"+1": -0.54, "0": 0.75}, "formation_energy_with_fermi_level_in_mid_gap_eV": 0.11, "growth_for_these_energies": {"favours_the_defect": "most", "chemical_potentials_from_elements_at_0_K_eV": {"Al": -1.18, "Mg": -1.39}, "in_equilibrium_with": ["solid SnAs (structure by analogy)", "solid AlAs from the Materials Project"]}}, "structure": {"cell": {"a": 6.072, "c": 11.871}, "sites": [["Mg", "4a", 0, 0, 0], ["Sn", "4b", 0, 0, 0.5], ["As", "8d", 0.2499, 0.25, 0.125]], "relaxed_in": "r²SCAN+rVV10", "starting_structure": "a calculated one from the Materials Project"}, "ground_state": {"method": "r²SCAN+rVV10", "program": "our DFT code", "energy_above_hull_meV_per_atom": 0, "magnetic_order": "none"}, "notes_on_the_results": {"notes": ["Aligned by the mean electrostatic potential, HSE06's valence-band top lies 0.18 eV below r²SCAN+rVV10's, and its conduction-band bottom 0.12 eV above r²SCAN+rVV10's, whose gap is 1.00 eV with the supercell's settings. These values leave out spin–orbit coupling, which narrows the ground state's gap by 0.07 eV. Unless it is said below, a deep level stays put while those edges move, so its depth changes by that edge's shift.", "The level (+1/0) is shallow: no deeper state of its electron was found by a search that began in PBEsol, and a hydrogen-like model with a calculated band mass of 0.11 free-electron masses binds it by roughly 0.011 eV.", "At a charge of +1, it has 4 As at 2.50 Å, where Mg had 4 As at 2.61 Å.", "At a charge of −1 the extra electrons spread widely from each of the search's usual starting structures that settled in PBEsol, whose conduction band lies too low. So three distorted starting structures were relaxed again at a k-point where that band lies 0.16 eV higher. The lowest structure that kept those electrons localised gave no such state back at the usual k-point, with its atoms held. A DX centre isn't ruled out.", "With the Fermi level at the valence-band top, the formation energy is 3.01 eV at a charge of −1. By these runs that charge is never stable, and in a larger cell the defect may not keep it.", "With the Fermi level less than 0.54 eV above the valence-band top its energy is below zero, so it would form until it had pushed the Fermi level back.", "The remaining notes are on the crystal's structure and ground state.", "At its size, the gap in r²SCAN+rVV10 is typically 20 to 40% too narrow, by our tests, and can be under half the real one."]}, "run_times": {"this_property": ["Our DFT code, r²SCAN single point, 2 runs (8 atoms): 5 s (75 k-points) and 12 s (200 k-points) on 4 vCPUs.", "Our DFT code, r²SCAN single point with band energies, 3 runs (8 atoms): from 8 s (5×5×5 k-mesh, bands at 4 k-points) to 23 s (75 k-points, bands at 49 k-points) on 4 vCPUs, summing to 48 s.", "Our DFT code, HSE06 single point with band energies (8 atoms, 75 k-points, bands at 2 k-points): 52 s on 16 vCPUs (AMD EPYC).", "Our DFT code, r²SCAN DFPT Γ-point phonons, permittivity and Born charges with their ground state (8 atoms, 5×5×5 k-mesh, 9×9×9 k-mesh for the density and further k-points of its own for the field's response): 73 s on 16 vCPUs (AMD EPYC).", "pydefect, finite-size charge corrections, 13 runs: 2 to 3 s each on 4 vCPUs (AMD EPYC), summing to 32 s.", "Its runs, timed or not, include those on the perfect crystal, and any on an element, but not those behind its hull of competing phases."]}}